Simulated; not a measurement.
{"formula": "Mg2ZrZn3", "space_group": "P4/mmm", "property": "Bader charges", "method": {"name": "r²SCAN, with Bader's analysis of the density", "program": "our DFT code", "known_error": "In our tests on over 100 crystals, our DFT code's and VASP's mean charges of an element differed by 0.01 e in the median, and by about 0.3 e at most, in perchlorates, where our DFT code's match a calculation with all the electrons."}, "notes": ["Sites are numbered by element in the order of the structure's list, and are given only where an element's atoms differ by 0.05 e or more.", "A Bader charge is not an oxidation state: in a salt it's usually smaller, and in an alloy it also counts how the atoms share the space.", "Our own script averages the atoms' charges, and gives any maximum of the density on a bond between two like atoms of a non-metal or metalloid to those atoms.", "Electrons between the atoms, as in an electride, count as an atom's unless the density has a maximum there."], "structure": {"cell": {"a": 3.197, "c": 10.273}, "sites": [["Mg", "2g", 0, 0, 0.3365], ["Zr", "1a", 0, 0, 0], ["Zn", "1d", 0.5, 0.5, 0.5], ["Zn", "2h", 0.5, 0.5, 0.176]], "relaxed_in": "r²SCAN", "starting_structure": "a calculated one from the Alexandria database"}, "values": {"mean_charges_e": {"Mg": 1.54, "Zr": 1.02, "Zn": -1.37}, "charges_of_unlike_sites_e": {"Zn1": -1.63, "Zn2": -1.24}, "mean_basin_volumes_Å3": {"Mg": 6.3, "Zr": 17.2, "Zn": 25.1}}, "ground_state": {"method": "r²SCAN", "program": "our DFT code", "energy_above_hull_meV_per_atom": 60, "magnetic_order": "none"}, "run_times": {"this_property": ["Our DFT code, r²SCAN single point with Bader charges (6 atoms, 864 k-points): 13 s on 4 vCPUs (AMD EPYC)."]}}